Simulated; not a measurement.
{"formula": "PuP2H8Cl6", "space_group": "Fm-3m", "property": "electric field gradients and quadrupole couplings", "method": {"name": "r²SCAN+rVV10", "program": "dft", "known_error": "In our tests on 74 crystals, none a known magnet or with a U, 83 quadrupole couplings lay typically 10% from the measured ones, but small ones can be far off, and in four salts with nearly degenerate d orbitals Fe's Mössbauer splittings were mostly 1.6 to 3 times too large."}, "notes": ["The gradients are for atoms at rest. Vzz is the tensor's principal value of largest size. A coupling is the size of eQVzz/h, for the isotope's tabulated quadrupole moment Q (Stone, IAEA, INDC(NDS)-0833, 2021).", "Spin–orbit coupling is left out, which can move the gradients at and beside Pu. In our tests it moved some heavy elements' by next to nothing, and Bi's in Bi₂Se₃ by over half.", "The gradients are those of the magnetic state, whose order, uneven filling of the orbitals or slight distortion can give a site a gradient or an asymmetry that the structure's symmetry forbids. Where it makes a site's atoms differ, the largest is given. An NQR line leaves out the hyperfine field of that order, which would split it.", "Our tests had no ²H.", "The remaining notes are on the crystal's structure and ground state.", "A partly filled 5f shell has several states in r²SCAN, and a calculation can end in one that is up to 0.1 eV per atom above the lowest, with another gap and another ranking of the magnetic orders.", "r²SCAN puts the filled 5f levels of plutonium too high and the empty ones too low, so the real gap may be much wider than r²SCAN's.", "With spin–orbit coupling a gap in r²SCAN+rVV10 is usually too narrow, so it needn't be nearer the real one than the gap without.", "r²SCAN+rVV10 can choose the wrong magnetic order, or give one to a crystal that really has none."], "caution": "The crystal's structure or ground state is in some doubt; see the notes after the results.", "values": {"sites": {"Pu": {"Vzz_1e21_V_per_m2": null}, "P": {"Vzz_1e21_V_per_m2": 0.0}, "H": {"Vzz_1e21_V_per_m2": 1.66, "asymmetry": 0.0, "isotope": "2H", "quadrupole_coupling_size_MHz": 0.115, "highest_NQR_line_MHz": 0.086}, "Cl": {"Vzz_1e21_V_per_m2": 4.74, "asymmetry": 0.0, "Vzz_axis": "along ⟨100⟩ (towards a neighbouring Pu)", "isotope": "35Cl", "quadrupole_coupling_size_MHz": 9.36, "highest_NQR_line_MHz": 4.68}}}, "structure": {"cell": {"a": 10.65}, "sites": [["Pu", "4a", 0, 0, 0], ["P", "8c", 0.25, 0.25, 0.25], ["H", "32f", 0.3258, 0.3258, 0.3258], ["Cl", "24e", 0.2433, 0, 0]], "relaxed_in": "r²SCAN+rVV10", "starting_structure": "a calculated one, made by putting other elements into a structure from the Materials Project or the Crystallography Open Database and relaxing it with the learned potential PET-OMat"}, "ground_state": {"method": "r²SCAN+rVV10", "program": "dft", "energy_above_hull_meV_per_atom": 24, "magnetic_order": "antiferromagnetic"}, "notes_on_the_results": {"notes": ["In 10²¹ V/m², Vzz comes out as +0.06 (asymmetry 0.00) at Pu. That isn't given as a value, since the f shell may be partly filled, and this calculation can't be relied on for which of its orbitals are filled.", "Among the atoms of Cl, Vzz lies along 3 different directions.", "By Löwdin's projections, Cl's p orbital along the axis of Vzz holds 1.73 electrons, and the two across it 1.85 each on average. These counts move charge from anions to cations, so they compare only between sites with like neighbours, and to about 0.03 electron. In our tests an imbalance of under 0.2 electron followed the gradient poorly.", "The remaining notes are on the crystal's structure and ground state.", "The ground state's moments on plutonium are the spins alone, without the orbital moments that spin–orbit coupling brings. The real moments on plutonium, and their order, may be quite different, or they may vanish.", "The spins lie 7.5 Å or more apart and hardly couple, so they would be paramagnetic at all but the lowest temperatures."]}, "run_times": {"this_property": ["r²SCAN+rVV10 single point with electric field gradients (34 atoms, 64 k-points, spin-polarised): 28 s on 16 vCPUs (Intel Xeon).", "r²SCAN+rVV10 single point (34 atoms, 64 k-points, spin-polarised): 25 s on 16 vCPUs (Intel Xeon).", "Together these used 14 vCPU-minutes."]}}